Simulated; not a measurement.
{"formula": "Sr4CrNb3O12", "space_group": "Im-3m", "property": "Bader charges", "method": {"name": "r²SCAN+U (U = 1 eV on Cr), with Bader's analysis of the density", "program": "our DFT code", "known_error": "In our tests on over 100 crystals, our DFT code's and VASP's mean charges of an element differed by 0.01 e in the median, and by about 0.3 e at most, in perchlorates, where our DFT code's match a calculation with all the electrons."}, "notes": ["A Bader charge is not an oxidation state: in a salt it's usually smaller, and in an alloy it also counts how the atoms share the space.", "Our own script averages the atoms' charges, and gives any maximum of the density on a bond between two like atoms of a non-metal or metalloid to those atoms.", "Electrons between the atoms, as in an electride, count as an atom's unless the density has a maximum there.", "The remaining notes are on the crystal's structure and ground state.", "r²SCAN+U can choose the wrong magnetic order, or give one to a crystal that really has none."], "caution": "The crystal's structure or ground state is in some doubt; see the notes after the results.", "values": {"mean_charges_e": {"Sr": 1.64, "Cr": 1.88, "Nb": 2.61, "O": -1.35}, "mean_basin_volumes_Å3": {"Sr": 16.2, "Cr": 7.6, "Nb": 9.2, "O": 12.9}}, "structure": {"cell": {"a": 7.994}, "sites": [["Sr", "8c", 0.25, 0.25, 0.25], ["Cr", "2a", 0, 0, 0], ["Nb", "6b", 0, 0.5, 0.5], ["O", "12d", 0.25, 0, 0.5], ["O", "12e", 0.2496, 0, 0]], "relaxed_in": "r²SCAN+U (U = 1 eV on Cr)", "starting_structure": "a calculated one from the Alexandria database"}, "ground_state": {"method": "r²SCAN+U", "program": "our DFT code", "energy_above_hull_meV_per_atom": 27, "magnetic_order": "ferrimagnetic"}, "notes_on_the_results": {"notes": ["The remaining notes are on the crystal's structure and ground state.", "The lowest calculated mixture of competing phases rests on the fitted energy of Cr, with which that metal's compounds are usually off by 0.1 eV for each of its atoms, and seldom by over 0.3. Alloys and other metal-rich compounds of Cr are left out in r²SCAN+U, and one of them might lower the mixture.", "The ground state's Fermi level lies about 1.0 eV above a gap of about 1.5 eV, with 2 electrons between them for every 20 atoms.", "The crystal comes out as a metal with its U, which suits insulators: a U favours moments, and an order of charges or orbitals that would open a gap can be missed."]}, "run_times": {"this_property": ["Our DFT code, r²SCAN+U single point with Bader charges (20 atoms, 7×7×7 k-mesh, spin-polarised): 13 s on 16 vCPUs (AMD EPYC)."]}}